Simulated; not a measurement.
{"material": "amorphous Zn₆₇Ga₂₅In₈ oxide", "nominal_atomic_percent": {"Ga": 11.55, "In": 3.7, "O": 53.81, "Zn": 30.95}, "how_its_cells_were_made": "The learned potential PET-MAD-S 1.6 cooled 6 melts of about 102 atoms (starting temperature 2600 to 3500 K) at 57 to 78 K/ps, with its pressure corrected to DFT's, to 45% of their starting temperature, and then to 300 K in a few ps. VASP, in r²SCAN+rVV10 without spin, then relaxed each glass's atoms and volume at 0 K. Springs kept the hot anions from pairing. So fast a quench leaves more disorder than a real glass has, and the composition may really crystallise or unmix.", "cells": 6, "density": {"method": "The volume that VASP's r²SCAN+rVV10 gave after the learned potential's quench.", "known_error": "It was 4% from the measured density (root mean square) in 45 oxide glasses and dense films.", "g_per_cm3": 5.55}, "thermal_conductivity": {"method": "Calculated by the harmonic theory of Allen and Feldman, in r²SCAN+rVV10 without spin, by our plane-wave PAW DFT code. That relaxed each cell's atoms again at its volume, to 0.003 eV/Å, and found its force constants by perturbation theory, at 500 eV and Γ. They were interpolated to 4×4×4 wavevectors, with the long-ranged forces of the Born charges. A mode's diffusivity sums its couplings to the others by the heat flux, and we gave that sum's delta function a Gaussian's standard deviation of 0.91 to 0.98 meV, which is four spacings of the lower half of the modes. The modes have Bose–Einstein statistics, and the structure is frozen at every temperature. Anharmonicity, the long free paths of sound waves, any electrons' heat and a film's interfaces are left out.", "known_error": "It usually reads low, and it failed its check on films. For about 55 bulk oxide glasses at room temperature, it gave a median 0.8 of the measured value, and 0.65 to 1.1 for eight in ten. About a quarter of those were measured as diffusivities, which we multiplied by our own heat capacities. For 19 oxide and nitride films the median was 0.8 too, but that range was 0.5 to 1.6, and it predicted the changes between one laboratory's films no better than assuming none. In–Zn and In–Ga–Zn oxides read 0.45 to 0.75, and no oxide of Hf or Zr could be checked. Other temperatures are nearly unchecked, and the cold values can be much lower still, as Si₃N₄'s was at 100 K.", "numerical_tests": "In tests on three to fourteen oxide cells each, other k-points, a higher cutoff or HSE06 moved the value at 300 K by under 2%. Twice the atoms moved Al₂O₃'s by 2%, and SiO₂'s by −1 ± 8%. VASP's force constants, with our own sum, agreed within 3% in two cells.", "at_300_k_w_per_m_k": 0.767, "its_standard_error_over_the_cells": 0.02, "by_cell_at_300_k_w_per_m_k": {"1": 0.727, "2": 0.806, "3": 0.811, "4": 0.69, "5": 0.749, "6": 0.823}, "thermal_diffusivity_at_300_k_mm2_per_s": 0.289, "by_temperature_w_per_m_k": {"100 K": 0.465, "150 K": 0.591, "200 K": 0.674, "250 K": 0.729, "300 K": 0.767, "400 K": 0.813, "500 K": 0.838, "600 K": 0.853}}, "minimum_thermal_conductivity": {"method": "Cahill and Pohl's formula, for comparison, with the speeds of sound from Voigt's averages of VASP's r²SCAN+rVV10 elastic constants. For those a learned potential proposed how the ions follow a strain.", "known_error": "For about 75 oxides and nitrides, the value at 300 K was a median 1.0 times the measured one, and 0.7 to 1.6 for eight in ten. Such cells' Young's moduli average about a fifth under the measured ones, so the speeds are probably a tenth low.", "longitudinal_and_transverse_speeds_km_per_s": [5.01, 2.47], "at_300_k_w_per_m_k": 0.93, "at_high_temperature_w_per_m_k": 1.0}, "thermodynamics": {"method": "Our harmonic sums over the same r²SCAN+rVV10 modes of our DFT code, at constant volume.", "known_error": "They weren't checked against measurements. They leave out anharmonicity, expansion, the glass transition and the configurational entropy.", "heat_capacity_j_per_g_k": {"100 K": 0.224, "150 K": 0.318, "200 K": 0.389, "250 K": 0.441, "300 K": 0.478, "400 K": 0.525, "500 K": 0.551, "600 K": 0.566}, "vibrational_entropy_at_300_k_j_per_k_and_mole_of_atoms": 22.6, "zero_point_energy_mev_per_atom": 61.3}, "vibrations": {"method": "Our sums over the same harmonic r²SCAN+rVV10 modes and Allen–Feldman diffusivities of our DFT code, with the cells pooled. A participation ratio is 1 where all atoms share a mode's energy equally.", "known_error": "They weren't checked against measurements. In four cells of various glasses, VASP's wavenumbers agreed within about 5 cm⁻¹ (root mean square). So small a cell describes the lowest band poorly, and overstates a localised mode's participation ratio.", "columns": ["per cent of the modes", "their mean diffusivity in mm²/s", "per cent of the conductivity at 300 K", "their mean participation ratio at Γ", "per cent of the infrared intensity at Γ, by the Born charges of every cell"], "by_wavenumber_per_cm": {"0 to 50": [2.1, 0.764, 7.0, 0.19, 0.4], "50 to 100": [10.3, 0.437, 19.4, 0.32, 1.1], "100 to 150": [13.5, 0.386, 22.3, 0.35, 2.1], "150 to 200": [10.1, 0.347, 14.5, 0.39, 3.3], "200 to 250": [8.2, 0.285, 9.3, 0.39, 4.5], "250 to 300": [7.2, 0.19, 5.2, 0.35, 5.8], "300 to 350": [6.1, 0.156, 3.4, 0.26, 10.0], "350 to 400": [5.7, 0.176, 3.4, 0.22, 13.1], "400 to 450": [5.3, 0.188, 3.2, 0.22, 16.6], "450 to 500": [6.2, 0.203, 3.7, 0.22, 13.5], "500 to 550": [6.5, 0.196, 3.4, 0.22, 10.4], "550 to 600": [5.9, 0.17, 2.4, 0.19, 5.9], "600 to 650": [5.4, 0.143, 1.7, 0.15, 5.8], "650 to 700": [3.7, 0.115, 0.8, 0.1, 3.5], "700 to 750": [2.6, 0.065, 0.3, 0.05, 2.5], "750 to 800": [1.0, 0.035, 0.1, 0.03, 1.2], "800 to 850": [0.2, 0.011, 0.0, 0.01, 0.2]}}, "dielectric_response": {"method": "Perturbation theory in r²SCAN+rVV10 by our DFT code, on a shifted 2×2×2 mesh, with the ions' part from the harmonic modes at Γ. One soft mode can dominate that part in a cell, so these are medians over every cell.", "known_error": "These weren't themselves checked against measurements. In 356 oxide cells both constants were a median 2% above those of a method in VASP, whose static constant erred by about 25% against measured oxides. That one was 1.6 to 1.8 times too high for five of nine films with much La or Zr, and only 0.4 to 0.6 of the four highest measured constants, those of Nb₂O₅, SrTa₂O₆, LaLuO₃ and a bismuth borate.", "electronic_dielectric_constant": 4.05, "static_dielectric_constant": 13.2, "mean_born_charges_e": {"Ga": 2.83, "In": 3.11, "O": -2.03, "Zn": 2.1}}, "run_times": ["r²SCAN+rVV10 relaxation, perturbation theory with a field and Allen–Feldman sums in our DFT code, 6 runs (97 to 104 atoms): 626 to 810 s each on 16 vCPUs (AMD EPYC)."]}